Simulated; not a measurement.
{"formula": "Pr3Ga3Ge2O10S3", "space_group": "P-62c", "property": "the band gap in LAK, TASK, mTASK or HLE17, semilocal stand-ins for a hybrid", "method": {"name": "a meta-GGA made for gaps, starting from the crystal as relaxed in r²SCAN", "program": "VASP 6.6.1", "settings": {"functional": "mTASK"}, "run_in": "mTASK", "in_general": "Each meta-GGA is self-consistent on the ground state's structure and magnetic order, without spin–orbit coupling. Against measured gaps, our mean signed errors for s–p semiconductors and for insulators over 4.5 eV were: TASK +0.1 and −0.5 eV, mTASK +0.4 and +0.5, LAK −0.2 and −2.4, HLE17 −0.3 and −1.7, and r²SCAN −0.6 and −2.5. All were low for oxides with empty d shells, and TASK averaged −0.7 in oxides and fluorides. VASP gives the levels, and our own scripts find the band edges. Any check in GPAW calls Libxc through a wrapper of our own for LAK and HLE17, and makes some of its PAW files afresh.", "caveats": ["The starting structure is from Yan et al., Dalton Transactions, 2025, doi:10.1039/d5dt01100k, with one misprinted coordinate corrected.", "Our PAW files hold the 4f electrons of Pr in the core, as those of a trivalent ion, so its 4f moments and levels are left out unless a method treats that shell by name."]}, "structure": {"cell": {"a": 10.102, "c": 7.416}, "sites": [["Pr", "6h", 0.0299, 0.3851, 0.25], ["Ga", "6g", 0.8103, 0, 0], ["Ge", "4f", "1/3", "2/3", 0.008], ["O", "2c", "1/3", "2/3", 0.25], ["O", "6g", 0.177, 0, 0], ["O", "12i", 0.1599, 0.5043, 0.536], ["S", "6h", 0.0183, 0.6925, 0.25]], "relaxed_in": "r²SCAN", "starting_structure": "a measured one, from a paper's table"}, "values": {"band_gap_in_mTASK_in_eV": 4.89, "excess_of_the_least_direct_gap_over_the_band_gap_in_mTASK_in_eV": null}, "notes_on_the_results": {"notes": ["Band gap in mTASK, by VASP, on the structure that r²SCAN gave: 4.89 eV. Whether it is direct is left open, since the calculated cell is nearly 2 copies of a smaller one, whose bands it folds together.", "Band gap in r²SCAN itself, by our DFT code in the ground state: 3.73 eV."]}, "run_times": {"this_calculation": ["VASP, mTASK ground state and band-edge search (42 atoms, 3×3×3 k-mesh): 25 min on 16 vCPUs (AMD EPYC)."]}}